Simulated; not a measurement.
{"defect": "a dangling bond on Ge, backed by two Si and one Ge", "passivant": "N in place of the Ge", "place": "0.9 Å into the Si₀.₇₅Ge₀.₂₅ from interface 1, relaxed Si₀.₇₅Ge₀.₂₅(001) under SiO₂", "stack": "SiO₂ on relaxed Si₀.₇₅Ge₀.₂₅(001)", "series": ["one dangling bond's passivants (at H106, a dangling bond on Ge, backed by two Si and one Ge) in a stack of SiO₂ on relaxed Si₀.₇₅Ge₀.₂₅(001), by the passivant", "N in place of the Ge on the dangling bonds in a stack of SiO₂ on relaxed Si₀.₇₅Ge₀.₂₅(001)", "N in place of the X (X is the site's own atom), at the dangling bond that H106 leaves in a stack of SiO₂ on relaxed Si₀.₇₅Ge₀.₂₅(001), and in stacks of the same bonding, by the channel's share of Ge"], "model": "The clean cell has 212 atoms and is 11.0 × 11.0 Å in the plane. It repeats 18 Å of Si₀.₇₅Ge₀.₂₅ and 12 Å of amorphous SiO₂, with no vacuum. In the plane the Si₀.₇₅Ge₀.₂₅ has r²SCAN's lattice constant (a = 5.495 Å). The alloy is ordered, but its atoms that bond to the film's anions are all Si, and those that bear H are Ge. Its band edges are those of a 16-atom cell of another order, which in r²SCAN lay within 0.06 eV (about 10% of the gap) of the mean of six random 64-atom ones. The film is one small, fully bonded network of about 2.3 g/cm³, which stands in for the glass. The channel's atoms with one, two and three bonds to O number 5, 2 and 1 at interface 1, and 4, 3 and 2 at interface 2. The cell has the bonds of a model of SiO₂ on relaxed Si₀.₅Ge₀.₅(001). That is one of 48 networks that were annealed by switching bonds under a model of springs, with four H atoms on chosen sorts of site. The learned potential PET-MAD relaxed the lowest, and r²SCAN chose among eight for a low energy, a clean gap, a small field in the channel and a usual density. The cell was aged until 47 anneals and pushes with PET-MAD proposed nothing that r²SCAN put 0.01 eV lower. r²SCAN then relaxed its atoms and its period. A real interface has many local structures, and this is only one. The alloy's order has two planes of pure Si and two of half Ge in turn, which a trend with depth will follow.", "method": "Plane-wave PAW DFT in our DFT code, with waves that fade out about a cutoff of 510 eV and end at 561, the one k-point (¼, ¼, ¼) and 0.01 eV of Gaussian smearing. The meta-GGA r²SCAN and the screened hybrid HSE06 each relaxed all the atoms, at a fixed lattice. The learned potential PET-MAD, which knows no charge, relaxed 10 starts of the bare defect and 17 with the passivant, and proposed their forms. Rough neutral single points, and then the relaxed states' orbitals, suggested which charges could be stable with the Fermi level between about -1.6 and 2.6 eV on HSE06's scale below. No charge past ±4 was tried, nor past ±2 in a cell that differs from the clean one only by an O atom or an added H. r²SCAN relaxed the likeliest forms, and any that were built by rule, with the charge +1, 0 or −1 when bare and +1, 0, −1 or −2 with the passivant. HSE06 relaxed the lowest of them, and further starts. Each charge's lowest state was then solved again with a free spin and a search for lower electronic states. A charge counts only if it stays at the defect, and its periodic images are removed by this study's own solution of Komsa and Pasquarello's model for layered dielectrics. The single points are only of the charges that HSE06 holds. So small a cell can't show a shallow level. A layer's band edges are calculated apart, in the same functional on a k-mesh, and lined up by the potential at its inner atoms. They are the bulk material's, and lack a thin layer's confinement, though a monolayer's are those of the lone sheet. A crystal's have r²SCAN's shift from spin–orbit coupling, which nothing else has, and a glass's lie in the tails of its bands. No energy has vibrations or temperature.", "known_errors": "Against 10 measured activation energies of H₂'s reaction with dangling bonds and of the H's loss, with zero-point terms, HSE06 was 0.35 eV off on average (16% of their size). That missed our marks, but beat predicting no change between like cases. The others' mean misses were: HISS 0.36 eV (17%), r²SCAN 0.39 eV (18%). At the Si and Ge of a channel, its barriers counted from H₂ in the gas were on average 0.33 eV too low (21%), and its energies to free an H atom 0.48 eV too high (18%). Some of the measured barriers count from H₂ dissolved in the oxide, which could move that first error by 0.1 eV (6%) either way. Those are all in Si, SiGe, SiC or SiO₂, and no other material's, passivant's or step's energy was checked. r²SCAN's anharmonic X–H stretches were on average 2.6% from 12 measured ones, some of them on free surfaces. That failed our check, as it did no better between like cases than predicting no change. Against 10 measured levels of dangling bonds at Si and SiC under SiO₂, HSE06 was 0.58 eV off on average (28% of the gap). That failed our check, as it did no better between like cases than predicting no change. On Si its +1/0 levels were on average 0.31 eV too low (28%), and its 0/−1 levels 0.13 eV too high (12%). On SiC those of a C adatom over a second-layer C, which may not be the measured centre, were 2.01 eV too high (62%). Against 46 measured levels of main-group defects in bulk crystals, placed in the middle of such stacks' channels, HSE06 gave a value for 43, and was 0.13 eV off on average (7% of the gap). That missed our marks, but beat predicting no change between like cases. Against 24 measured levels of transition metals placed likewise, HSE06 was 0.18 eV off on average (13% of the gap). That passed our check. Against 9 measured levels in insulators, which are less surely assigned, HSE06 gave a value for 7, and was 0.54 eV off on average (8% of the insulator's calculated gap), mostly too low. That missed our marks, but beat predicting no change between like cases. Against 36 measured valence offsets at insulators, HSE06 was 0.73 eV off on average (36% of their size), mostly too low. That missed our marks, but beat predicting no change between like cases. HSE06's isotropic hyperfine couplings were a median of 22% from 9 measured ones. That missed our marks, but beat predicting no change between like cases. A 4×4 k-mesh moved r²SCAN's formation energies of seven defects by up to 0.03 eV (about 1%) in a stack on Si that is 12 Å wide, and a Si vacancy's by 0.18 eV (about 5%) in one of 11 Å. The search for forms had one round unless the method says two, and it can miss a lower one, above all in a glass. After one round, a harder search put some charge over 0.1 eV lower in r²SCAN in 18 of 70 random defects, by 0.55 eV on average (19% of those formation energies) and up to 1.3. After two, a third round did so in 8 of 50 others, by 0.47 eV on average (23% of those formation energies) and up to 1.0. A state with fewer than two unpaired electrons had our DFT code's light search for lower electronic states, and its standard one lowered none of 180 such states. In 139 defects, VASP's r²SCAN levels on the same structures differed by 0.02 eV on average (0.8% of the first layer's HSE06 gap). In 73 cases drawn at random, a wider search from another seed found a passivated form over 0.1 eV lower in r²SCAN for 21, by up to 3.44 eV (74% of its binding energy). In 69 cases, VASP's r²SCAN binding energy on the same structures differed by 0.03 eV on average (0.5%).", "notes": ["At a level outside the gap of Si₀.₇₅Ge₀.₂₅, one of the two charges would in time give its carrier to those bands. It stays at the defect here, since this thin cell's gap is wider or its own atoms hold it.", "Bare: In r²SCAN the search found a lower electronic state for charge +1, whose energy is given without a relaxation of its own."], "conventions": "Edges, levels and orbitals count from each functional's own valence edge of Si₀.₇₅Ge₀.₂₅, where that layer comes nearest to the bare defect. A built-in field makes that edge vary with depth, which moves any energy that changes the charge. A binding energy is what it takes to remove the passivant, and a reaction energy is negative where passivation gives energy off. A solid element has its r²SCAN structure, a dense k-mesh, and no spin unless it's Cr, Mn, Fe, Co or Ni. An energy at an edge or at mid-gap has the Fermi level there in Si₀.₇₅Ge₀.₂₅, and each defect in its lowest held charge. Atoms keep their numbers in the clean stack, added ones follow those, and z runs across the layers. Each near atom is at its periodic image nearest the defect, so a bond may cross the cell's edge. An IAO charge is an atom's charge in our DFT code's intrinsic atomic orbitals.", "band_edges_eV": {"HSE06": {"Si₀.₇₅Ge₀.₂₅": {"valence": 0.0, "conduction": 1.01}, "amorphous SiO₂": {"valence": -4.16, "conduction": 3.31}}, "HISS": {"Si₀.₇₅Ge₀.₂₅": {"valence": 0.0, "conduction": 1.27}, "amorphous SiO₂": {"valence": -4.7, "conduction": 3.84}}, "TASK": {"Si₀.₇₅Ge₀.₂₅": {"valence": 0.0, "conduction": 0.94}, "amorphous SiO₂": {"valence": -3.94, "conduction": 4.55}}, "r²SCAN": {"Si₀.₇₅Ge₀.₂₅": {"valence": 0.0, "conduction": 0.67}, "amorphous SiO₂": {"valence": -3.56, "conduction": 2.8}}, "G₀W₀ from HSE06, in the bulk crystal, on HSE06's scale, with no like correction to the defect's levels": {"known_error": "G₀W₀'s edges aren't shown to be better than the hybrids'. It has no vertex terms or vibrations, its gap of Si is 1.41 eV, or 26% over the 1.12 measured at room temperature, and a start from r²SCAN made seven crystals' gaps 6 to 15% narrower.", "Si₀.₇₅Ge₀.₂₅": {"valence": -0.55, "conduction": 0.72}}}, "reaction_energy_at_mid-gap_eV": {"exchanging atoms with N₂ molecules and Ge": {"HSE06": -0.59, "HISS": -0.59, "r²SCAN": -0.61}}, "effect on the gap of Si₀.₇₅Ge₀.₂₅": {"bare, it has a deep level in the gap; with the passivant, it is neutral across the gap": ["HSE06", "HISS", "TASK", "r²SCAN"]}, "lowest_held_charges_as_the_Fermi_level_rises_through_that_gap": {"bare": {"HSE06": ["0", "−1"], "HISS": ["0", "−1"], "TASK": ["0", "−1"], "r²SCAN": ["0", "−1"]}, "passivated": {"HSE06": ["0"], "HISS": ["0"], "TASK": ["0"], "r²SCAN": ["0"]}}, "charge_transition_levels_eV": {"bare": {"+1/0": {"HSE06": -0.27, "HISS": -0.17, "TASK": -0.62, "r²SCAN": -0.36}, "0/−1": {"HSE06": 0.48, "HISS": 0.79, "TASK": 0.33, "r²SCAN": 0.26}}, "passivated": {"0/−1, which are never the lowest together in HSE06": {"HSE06": 1.39, "HISS": 1.62, "TASK": 1.13, "r²SCAN": 1.03}, "0/−2": {"HSE06": 1.34, "HISS": 1.57, "TASK": 1.11, "r²SCAN": 0.99}, "−1/−2, which are never the lowest together in HSE06": {"HSE06": 1.29, "HISS": 1.53, "TASK": 1.1}}}, "agreement_of_the_functionals": {"all_give_the_reaction_with_the_elements_one_sign": true}, "bare_at_mid-gap_in_HSE06": [{"charge": "−1", "net_spin_moment_mu_B": 0, "atoms": [{"atom": "Ge102", "bonds_angstrom": {"Si94": 2.45, "Si105": 2.454, "Ge91": 2.517}, "bond_angles_degrees": [94.0, 95.7, 103.3], "iao_charge": -0.31, "iao_charge_in_the_clean_stack": -0.04}], "largest_move_of_a_host_atom_angstrom": {"within 5 Å": 0.46, "beyond": 0.06}, "localised_orbitals": [{"eV": -0.01, "spin": "both", "filling": 1.0, "share_on_the_near_atoms": 0.71, "largest_shares": {"Ge102": 0.41, "Si94": 0.09}}], "included_correction_for_periodic_images_eV": 0.05}], "passivated_in_HSE06": [{"charge": "0", "net_spin_moment_mu_B": 0, "atoms": [{"atom": "N213", "bonds_angstrom": {"Si105": 1.767, "Si94": 1.798, "Ge91": 2.027}, "bond_angles_degrees": [113.4, 116.7, 124.3], "iao_charge": -0.97}], "new_bonds_angstrom": {"Ge91–N213": 2.03, "Si94–N213": 1.8, "Si105–N213": 1.77}, "largest_move_of_a_host_atom_angstrom": {"within 5 Å": 0.78, "beyond": 0.36}, "included_correction_for_periodic_images_eV": 0.0, "near_atoms_angstrom": {"N213": [0.0, 0.0, 0.0], "Si105": [-0.65, 0.7, 1.49], "Si94": [-0.9, -1.14, -1.06], "Ge91": [1.39, 1.09, -0.99], "O143": [-1.85, 1.69, 1.1], "O209": [0.45, 1.65, 2.22], "O150": [-1.35, -0.19, 2.69], "Si101": [-2.09, -2.78, 0.15], "Si85": [-2.43, -0.03, -2.51], "O158": [2.67, 0.42, 2.29], "Si88": [0.24, 2.52, -2.62], "Si86": [0.31, -2.75, -2.44], "O212": [-0.86, -3.45, 1.02], "Si113": [1.99, 1.84, 2.62], "Si103": [-2.5, 2.83, 0.17], "Si81": [2.96, -0.24, -2.39], "Si99": [2.39, 3.11, 0.05]}}, {"charge": "−1", "net_spin_moment_mu_B": 1, "atoms": [{"atom": "N213", "bonds_angstrom": {"Si105": 1.68, "Si94": 1.7}, "bond_angles_degrees": [136.7], "iao_charge": -1.07}, {"atom": "Ge91", "bonds_angstrom": {"Si88": 2.411, "Si99": 2.437, "Si81": 2.443}, "bond_angles_degrees": [90.8, 105.5, 117.9], "iao_charge": -0.06, "iao_charge_in_the_clean_stack": -0.13}], "new_bonds_angstrom": {"Si94–N213": 1.7, "Si105–N213": 1.68}, "largest_move_of_a_host_atom_angstrom": {"within 5 Å": 0.61, "beyond": 0.4}, "hirshfeld_spins": {"Ge91": 0.3, "N213": 0.16, "Si81": 0.07, "Si99": 0.07}, "hyperfine_couplings_MHz": [{"atom": "Ge91", "isotope": "Ge-73", "isotropic": -280.6, "principal_values": [-306.0, -269.2, -266.7]}, {"atom": "N213", "isotope": "N-14", "isotropic": 58.0, "principal_values": [49.5, 49.9, 74.6]}, {"atom": "Si81", "isotope": "Si-29", "isotropic": -60.8, "principal_values": [-73.2, -56.0, -53.3]}, {"atom": "Si76", "isotope": "Si-29", "isotropic": -42.8, "principal_values": [-50.2, -40.1, -38.1]}], "localised_orbitals": [{"eV": 0.78, "spin": "up", "filling": 1.0, "share_on_the_near_atoms": 0.53, "largest_shares": {"Ge91": 0.28, "N213": 0.14, "Si81": 0.07, "Si99": 0.07}}], "included_correction_for_periodic_images_eV": 0.05}, {"charge": "−2", "net_spin_moment_mu_B": 0, "atoms": [{"atom": "N213", "bonds_angstrom": {"Si105": 1.634, "Si94": 1.66}, "bond_angles_degrees": [148.5], "iao_charge": -1.16}], "new_bonds_angstrom": {"Si94–N213": 1.66, "Si105–N213": 1.63}, "largest_move_of_a_host_atom_angstrom": {"within 5 Å": 0.63, "beyond": 0.45}, "localised_orbitals": [{"eV": 0.94, "spin": "both", "filling": 1.0, "share_on_the_near_atoms": 0.51, "largest_shares": {"Ge91": 0.3, "N213": 0.14, "Si81": 0.07, "Si99": 0.06}}], "included_correction_for_periodic_images_eV": 0.15}], "charges_tried_and_not_held_with_the_passivant": {"HSE06": {"+1": "a hole lay in the stack's own filled states, wholly or in part"}, "r²SCAN": {"+1": "a hole lay in the stack's own filled states, wholly or in part"}}, "run_times": ["r²SCAN relaxation in our DFT code, 8 runs (211 to 212 atoms): 31 to 299 s each on 16 vCPUs (AMD EPYC, AMD EPYC 9755, Intel Xeon, Intel Xeon 6975P-C).", "search of the defect's forms with the learned potential PET-MAD, 2 runs (211 atoms): 181 to 197 s each on 16 vCPUs (AMD EPYC, Intel Xeon).", "r²SCAN single point with a search for lower states in our DFT code, 4 runs (211 to 212 atoms): 92 to 494 s each on 16 vCPUs (AMD EPYC, Intel Xeon).", "r²SCAN rough single points on the proposed forms in our DFT code, 3 runs (211 atoms): 50 to 96 s each on 16 vCPUs (AMD EPYC, Intel Xeon).", "HSE06 relaxation in our DFT code, 5 runs (211 to 212 atoms): 258 to 1,616 s each on 16 vCPUs (AMD EPYC, Intel Xeon).", "HSE06 single point with a search for lower states in our DFT code (212 atoms): 30 s on one H200.", "HSE06 single point with a search for lower states in our DFT code, 3 runs (211 atoms): 595 to 2,065 s each on 32 vCPUs (AMD EPYC 9755, Intel Xeon).", "HISS single point with a search for lower states in our DFT code, 6 runs (211 atoms): 50 to 77 s each on one H100.", "HISS single point with a search for lower states in our DFT code (212 atoms): 56 s on one H200.", "TASK single point with a search for lower states in our DFT code, 6 runs (211 atoms): 11 to 21 s each on one H100.", "TASK single point with a search for lower states in our DFT code (212 atoms): 88 s on 16 vCPUs (AMD EPYC).", "r²SCAN relaxation in our DFT code, 10 runs (211 to 212 atoms): 12 to 19 s each on one H100.", "r²SCAN single point with a search for lower states in our DFT code, 3 runs (211 atoms): 11 to 21 s each on one H100.", "HSE06 relaxation in our DFT code, 4 runs (211 atoms): 18 to 23 s each on one H100.", "HSE06 single point with a search for lower states in our DFT code, 3 runs (211 atoms): 31 to 33 s each on one H100."]}